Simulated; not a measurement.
{"formula": "Ti2Ru3As2", "space_group": "R3m", "property": "point defect", "of": {"defect": "As vacancy", "site": ["As", "3a", 0, 0, 0.2523]}, "method": {"name": "r²SCAN supercell at one k-point, searched from several starting structures in PBEsol, corrected for its size, and set against HSE06's band edges", "program": "VASP 6.6.1, with our DFT code for the band edges and the permittivity, and pydefect 0.10.1 for the correction"}, "notes": ["Each charge's spin was chosen at a k-point that splits degenerate levels, and in PBEsol unless another came close there, so a higher one may be the true one."], "caution": "Some of these results are doubtful; see the notes after them.", "structure": {"cell": {"a": 4.211, "c": 20.565}, "sites": [["Ti", "3a", 0, 0, 0], ["Ti", "3a", 0, 0, 0.4889], ["Ru", "3a", 0, 0, 0.1227], ["Ru", "3a", 0, 0, 0.6173], ["Ru", "3a", 0, 0, 0.8719], ["As", "3a", 0, 0, 0.2523], ["As", "3a", 0, 0, 0.7403]], "relaxed_in": "r²SCAN", "starting_structure": "a calculated one from the Open Quantum Materials Database"}, "values": {"host_band_gap_eV": 0.89, "stable_charges": [-2, -3], "further_charges_may_be_stable": true, "transition_levels": [{"charges": "-2/-3", "above_valence_band_eV": null, "below_conduction_band_eV": null}], "formation_energy_with_fermi_level_at_valence_band_top_eV": {"-2": null, "-3": 4.14}, "formation_energy_with_fermi_level_in_mid_gap_eV": 2.81, "growth_for_these_energies": {"favours_the_defect": "most", "chemical_potentials_from_elements_at_0_K_eV": {"As": -0.8}, "in_equilibrium_with": ["the phases into which the crystal would decompose, in its place", "elemental Ru", "solid TiRu from the Materials Project", "solid Ti₅Ru₆As₆ from our own calculations"]}}, "ground_state": {"method": "r²SCAN", "program": "our DFT code", "energy_above_hull_meV_per_atom": 29, "magnetic_order": "none"}, "notes_on_the_results": {"notes": ["Charges from +3 to −3 were calculated, in a supercell of 77 atoms whose images lie 11.1 Å apart. There, at one mean-value k-point, away from Γ, VASP relaxed 14 defect structures with PBEsol, and then, with r²SCAN, the best at each charge that the defect held. A relaxation stops, often at its first step in the second functional, once it is predicted to gain under 4 meV more in the first or 8 meV in the second, and that gain is counted. One that runs out of steps may have up to 50 meV left. The size correction (after Kumagai and Oba) uses a static permittivity of 49 to 54 by axis. Of two sites it is on the one that is lowest at a charge of +1, by 0.60 eV in PBEsol. Its other charges were started only there, and on another site its levels may differ.", "Aligned by the mean electrostatic potential, HSE06's valence-band top lies 0.17 eV below r²SCAN's, and its conduction-band bottom 0.15 eV above r²SCAN's, whose gap is 0.56 eV with the supercell's settings. Unless it is said below, a deep level stays put while those edges move, so its depth changes by that edge's shift.", "The level (−2/−3) isn't settled: at a charge of −2, its hole might trap itself in so polar a crystal, and no distortion that would trap it was calculated. It isn't known whether the defect can turn positive. At a charge of −3 the hole has a wide orbital made of the band's own states, so that hole's energy is counted from the valence-band top, and moves with it from r²SCAN to HSE06.", "At a charge of −3, its 7 nearest Ru (at first 2.52 to 2.67 Å away) move about 0.05 Å inwards, and its 3 nearest Ti (at first 2.95 Å away) move about 0.05 Å inwards.", "These energies put the crystal 29 meV per atom above its competing phases of other formulas, which is within the functional's error, so it is taken as level with them, which narrows the chemical potentials' range or fixes them.", "The spin isn't settled, since with two unpaired electrons the charge of −3 lies only about 0.08 eV higher than with none. This method has missed carriers that trap themselves on low-spin Co in its oxides, so it may miss one on Ru here, and a level near a band edge may in truth be deeper. Not every starting structure settled in the search for a distortion that traps a hole at a charge of −1, so a lower state at a charge of 0 may have been missed.", "These further numbers aren't settled. A state at a charge of −2 isn't counted, since a carrier might trap itself more deeply. If it is counted, then by r²SCAN's own states, at −1, −2 and −3, (−1/−2) lies 0.02 eV inside the valence band, and (−2/−3) lies 0.02 eV inside the valence band. A carrier in a wide orbital is counted from its band edge there, and moves with it from r²SCAN to HSE06. The energy of so spread a hole depends on the cell. At its one k-point, the perfect crystal's highest filled level lies 0.32 eV below the valence-band top.", "A separate search, for the crystal's doping limits, found this defect lower, with a formation energy at the valence-band top of 4.25 eV at a charge of −4, though perhaps on another site. So a stable charge or a level may be missing or wrong here. Whether a charge more positive than −2 is stable isn't known, since that turns on an energy that this method can't give.", "These numbers aren't settled, and are only for information. With the Fermi level at the valence-band top, the formation energy came out at 4.11 eV or less at a charge of 0, 4.11 eV or less at −1 and 4.12 eV or less at −2. A bound isn't a run's energy, but that of the next charge with a weakly bound carrier added.", "The remaining notes are on the crystal's structure and ground state.", "At its size, the gap in r²SCAN is typically 20 to 40% too narrow, by our tests, and can be under half the real one."], "on_the_method": {"known_error": "This sort of defect wasn't checked systematically, but donors' levels deeper than 0.1 eV were 0.4 eV from measured ones on average, and anion vacancies' 0.6 eV; formation energies were 0.5 eV off for Schottky and Frenkel pairs, nearly all in halides, and a like calculation of neutral oxygen vacancies was 0.8 eV off."}}, "run_times": {"this_property": ["Our DFT code, r²SCAN single point (7 atoms, 108 k-points): 7 s on 4 vCPUs (Intel Xeon).", "Our DFT code, HSE06 single point with band energies (7 atoms, 196 k-points, bands at 2 k-points): 60 s on 16 vCPUs (Intel Xeon).", "Our DFT code, r²SCAN single point with band energies (7 atoms, 196 k-points, bands at 4 k-points): 10 s on 4 vCPUs (Intel Xeon).", "Our DFT code, r²SCAN DFPT Γ-point phonons, permittivity and Born charges with their ground state (7 atoms, 392 k-points, further k-points of its own for the field's response): 32 s on 16 vCPUs (AMD EPYC).", "pydefect, finite-size charge corrections, 16 runs: 1 to 4 s each on 4 vCPUs, summing to 43 s.", "Its runs, timed or not, include those on the perfect crystal, and any on an element, but not those behind its hull of competing phases."]}}